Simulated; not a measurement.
{"formula": "SrAuSbTe3", "space_group": "P2_1/m", "property": "spin–orbit splittings at the band edges", "method": {"name": "r²SCAN with spin–orbit coupling", "program": "dft", "known_error": "In our tests on 11 semiconductors with no atom heavier than tellurium, r²SCAN's split-off energies were typically 5% under the measured ones (in Carrier and Wei, arXiv:cond-mat/0403409), while its gaps are usually too narrow, and its spin splittings have had only one test against measurement (Sakano et al., arXiv:1205.3005)."}, "notes": ["The bands, and so the gap, were made self-consistent with spin–orbit coupling, with no atom moved.", "The crystal has an inversion, which with time reversal keeps every level twofold, so no band's spins are split.", "Coordinates of k are in the reciprocal axes of the conventional cell.", "The remaining notes are on the crystal's structure and ground state.", "Without spin–orbit coupling, a narrow gap in r²SCAN+rVV10 of a compound of Sb, Te, Hg or Tl can be too wide as well as too narrow.", "With spin–orbit coupling a gap in r²SCAN+rVV10 is usually too narrow, so it needn't be nearer the real one than the gap without."], "caution": "Some of these results are doubtful; see the notes after them.", "values": {"r²SCAN_gap_without_the_coupling_eV": 0.57, "r²SCAN_gap_with_the_coupling_eV": 0.4, "valence_top_at": "zone-boundary point k = (0, 0, 0.5)", "conduction_bottom_at": "zone-boundary point k = (0.5, 0, 0)", "valence_spin_splitting_meV": 0, "valence_spin_splitting_coefficient_α_eV_Å": 0, "conduction_spin_splitting_meV": 0, "conduction_spin_splitting_coefficient_α_eV_Å": 0}, "structure": {"cell": {"a": 8.84, "b": 4.407, "c": 9.753, "beta": 101.02}, "sites": [["Sr", "2e", 0.1704, 0.25, 0.2659], ["Au", "2e", 0.0691, 0.25, 0.5816], ["Sb", "2e", 0.6637, 0.25, 0.1462], ["Te", "2e", 0.1062, 0.25, 0.8808], ["Te", "2e", 0.5761, 0.25, 0.8344], ["Te", "2e", 0.7382, 0.25, 0.4718]], "relaxed_in": "r²SCAN+rVV10", "starting_structure": "a calculated one from the Alexandria database"}, "ground_state": {"method": "r²SCAN+rVV10", "program": "dft", "energy_above_hull_meV_per_atom": 88, "magnetic_order": "none"}, "notes_on_the_results": {"notes": ["In so narrow a gap the coupling may have inverted the bands, which this calculation doesn't check.", "Without the coupling, neither edge is a threefold level that lies clear of the other bands, so no split-off energy is given."]}, "run_times": {"this_property": ["r²SCAN single point, 2 runs (12 atoms): 12 s (30 k-points) and 24 s (100 k-points) on 4 vCPUs (AMD EPYC).", "r²SCAN single point with band energies, 2 runs (12 atoms, 72 k-points): 12 s (bands at 28 k-points) and 20 s (bands at 125 k-points) on 16 vCPUs (AMD EPYC).", "r²SCAN+SOC single point with band energies (12 atoms, 36 k-points, with a search for the band edges over many further k-points): 13 s on 16 vCPUs (AMD EPYC).", "Together these used 14 vCPU-minutes."]}}